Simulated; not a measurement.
{"formula": "PtSnO4", "space_group": "C2/m", "property": "effective masses", "method": {"name": "r²SCAN+rVV10 without spin–orbit coupling or phonons, as the bare bands' conductivity masses, averaged over each edge's carriers at 300 K", "program": "The DFT code and BoltzTraP2 26.3.1"}, "notes": ["The layers lie in the bc plane.", "A carrier's mass is the harmonic mean over directions.", "The distance to the next band is the least at one k-point, among the states within 0.1 eV of the edge.", "Spin–orbit coupling on its heavy atoms can change the masses markedly.", "Coordinates of k are in the reciprocal axes of the conventional cell.", "The remaining notes are on the crystal's structure and ground state.", "In our tests on compounds of Rh, Ir, Pd, Pt or Au with oxygen or a halogen, the gap in r²SCAN+rVV10 was typically 30 to 50% narrower than HSE06's, which may itself be too wide."], "caution": "Some of these results are doubtful; see the notes after them.", "structure": {"cell": {"a": 8.518, "b": 3.174, "c": 5.467, "beta": 102.75}, "sites": [["Pt", "2a", 0, 0, 0], ["Sn", "2d", 0, 0.5, 0.5], ["O", "4i", 0.1171, 0, 0.3643], ["O", "4i", 0.3873, 0, 0.1172]], "relaxed_in": "r²SCAN+rVV10", "starting_structure": "a calculated one from the Alexandria database"}, "values": {"electron_mass_mₑ": 3.1, "electron_masses_by_direction_mₑ": {"along b": 1.7, "at 5° from c": 3.3, "at 5° from the normal to the bc plane": 12}, "electron_mass_within_layers_mₑ": 2.2, "electron_density_of_states_mass_mₑ": 10, "effective_density_of_conduction_states_at_300_K_per_cm3": 8.2e+20, "conduction_bottom_at": "near k = (0.86, 0.38, −0.19)", "distance_to_the_next_conduction_band_eV": 0.6, "hole_mass_mₑ": 3.0, "hole_masses_by_direction_mₑ": {"at 25° from [101]": 2.1, "along [10−1]": 3.0, "along b": 5.2}, "hole_mass_within_layers_mₑ": 3.3, "hole_density_of_states_mass_mₑ": 4.6, "effective_density_of_valence_states_at_300_K_per_cm3": 2.5e+20, "valence_top_at": "near k = (0, 0.1, 0.5)", "distance_to_the_next_valence_band_eV": 0.25}, "ground_state": {"method": "r²SCAN+rVV10", "program": "dft", "energy_above_hull_meV_per_atom": 132, "magnetic_order": "none"}, "notes_on_the_results": {"notes": ["HSE06 puts the conduction bottom near k = (0.63, 0, −0.45), so the electrons' masses may differ from these.", "The remaining notes are on the crystal's structure and ground state.", "Another structure of this formula, one from OQMD in space group Cmmm, lies 102 meV per atom below the crystal."], "on_the_method": {"known_error": "We have no test on bands as narrow as its electrons' and holes', whose masses depend strongly on the functional, and whose real carriers often hop as small polarons."}}, "run_times": {"this_property": ["r²SCAN+rVV10 single point with band energies, 6 runs (6 atoms, 120 k-points): from 3 s (bands at 1 k-point) to 9 s (bands at 320 k-points) on 4 vCPUs (AMD EPYC), summing to 42 s.", "BoltzTraP2, band interpolation and Boltzmann transport (6 atoms, 3 bands, 748 irreducible k-points): 19 s on 4 vCPUs (AMD EPYC).", "Together these used 4.1 vCPU-minutes."]}}